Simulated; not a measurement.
{"formula": "La3Zn", "space_group": "Immm", "property": "orbital make-up of the electronic states", "method": {"name": "r²SCAN, with Löwdin's projections of the states", "program": "our DFT code", "known_error": "In our tests on 61 crystals, our DFT code and VASP agreed within 0.05 eV on a centre and 1 point on a share nine times in ten, but another choice of orbitals often changes a share by 10 to 60% of itself, and typically moves a centre by 0.1 eV, or by 0.3 for an early metal's d and 0.7 for a metal's p."}, "notes": ["Our DFT code projects the states on free atoms' orbitals, made orthogonal by Löwdin's method, and our own script averages over energy, so counts and shares are approximate.", "A shell's centre is the mean energy of the middle 80% of its filled states, over all its element's atoms, and its marks are the means around their 10% and 90% points. Its count includes its share of the bonds, so a formally empty shell has one too.", "In our tests against measurement (in arXiv:1505.05245 and arXiv:2007.11150), r²SCAN put the d states of Zn and Cd 1.6 to 3.2 eV too high.", "Energies are from the Fermi level, and states are counted down to −12 eV, or −17 for La 5d and Zn 3d. A shell may have gaps between its marks, so its centre is a mean and needn't be a level. Weight in a distant band can pull a mark far out, and the centre too.", "Densities of states are of both spins, and are converged to about 5%, except beside narrow peaks and in dips. Those at the Fermi level are averaged over about 0.1 eV, so beside a steep edge they take in its tail.", "The rest of the states lies in shells that aren't named, such as most elements' outer s, or in no orbital, as between the atoms. Most metals' empty p shells aren't projected on, so their neighbours' counts and shares take in part of that weight.", "The d shell of La is wide enough to take in part of the neighbours' states, so its weight in the filled states and at the Fermi level can be too high.", "The f shell of La is empty in the free atom, so its count is mixed in from other states, and its weight in the filled states and at the Fermi level depends much on the projection."], "caution": "The crystal's structure or ground state is in some doubt; see the notes after the results.", "values": {"filled_shells": {"La 5d": {"electrons_per_atom": 2.4, "centre_eV": -1.0, "lower_mark_eV": -2.9, "upper_mark_eV": -0.2}, "La 4f": {"electrons_per_atom": 0.1, "centre_eV": -0.67, "lower_mark_eV": -2.2, "upper_mark_eV": -0.1}, "Zn 3d": {"electrons_per_atom": 9.9, "centre_eV": -7.09, "lower_mark_eV": -7.1, "upper_mark_eV": -7.0}}, "states_at_the_fermi_level_per_eV_per_atom": 1.05, "mean_states_per_eV_per_atom_in_ranges_from_the_fermi_level": {"−1.5 to 0 eV": 1.18, "−0.3 to 0 eV": 1.11, "0 to 0.3 eV": 1.15, "0 to 1.5 eV": 1.5}, "shares_at_the_fermi_level_percent": {"La 5d": 74, "La 4f": 9, "the rest": 17}, "states_at_the_fermi_level_per_eV_per_atom_of_its_element": {"La 5d": 1.04, "La 4f": 0.12, "Zn 3d": 0.013}}, "structure": {"cell": {"a": 3.902, "b": 5.469, "c": 12.042}, "sites": [["La", "2a", 0, 0, 0], ["La", "4j", 0.5, 0, 0.2927], ["Zn", "2c", 0.5, 0.5, 0]], "relaxed_in": "r²SCAN", "starting_structure": "a calculated one from the Alexandria database"}, "ground_state": {"method": "r²SCAN", "program": "our DFT code", "energy_above_hull_meV_per_atom": 24, "magnetic_order": "none"}, "notes_on_the_results": {"notes": ["Within 1.5 eV of the Fermi level the density of states, per eV and atom and averaged over about 0.1 eV, is highest (2.67) at the upper end of that range. Within 1.5 eV of the Fermi level it is lowest (0.90) at +0.50 eV.", "The remaining notes are on the crystal's structure and ground state.", "Another structure of this formula, one from Alexandria in space group P4/mmm, lies 5 meV per atom below the crystal."]}, "run_times": {"this_property": ["Our DFT code, r²SCAN single point with density of states (4 atoms, 10×10×10 k-mesh, 18×18×18 k-mesh for the density of states): 25 s on 16 vCPUs (AMD EPYC)."]}}